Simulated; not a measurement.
{"formula": "Rb2KUSe4", "space_group": "P2/m", "property": "refractive index and optical absorption", "method": {"name": "r²SCAN+rVV10 by independent particles, moved to HSE06's gap, without excitons, local fields, phonons or spin–orbit coupling", "program": "dft", "known_error": "We have no test on magnets, and in our tests on 54 other crystals with direct gaps over 1.2 eV, it missed the refractive index measured below the gap by 3% on average."}, "notes": ["In a magnet one shift for all transitions is crude, and those within an ion's own shell, which colour many such crystals, are missing. With uranium, spin–orbit coupling could lower the edge by anything from almost nothing to about 1.2 eV, and no value from this spectrum is corrected for that. If p, d or f levels of uranium form a band edge, spin–orbit coupling mixes them, which can brighten a weak or forbidden transition, though not one that parity forbids, and can shrink the spread between polarisations. r²SCAN+rVV10 misplaces the f levels of uranium, so the transitions from or to them are unreliable.", "Spin–orbit coupling, which is left out, splits a partly filled f shell, and may change the gap and this spectrum markedly.", "The onsets share the error of HSE06's gap. We have no test on such magnets, and in our tests on four magnetic dioxides of actinides HSE06 missed the measured gap by 0.3 eV on average.", "The remaining notes are on the crystal's structure and ground state.", "A partly filled 5f shell has several states in r²SCAN, and a calculation can end in one that is up to 0.1 eV per atom above the lowest, with another gap and another ranking of the magnetic orders.", "The ground state's moments on uranium are the spins alone, without the orbital moments that spin–orbit coupling brings. The real moments on uranium, and their order, may be quite different, or they may vanish.", "r²SCAN puts the filled 5f levels of uranium too high and the empty ones too low, so the real gap may be much wider than r²SCAN's.", "With spin–orbit coupling a gap in r²SCAN+rVV10 is usually too narrow, so it needn't be nearer the real one than the gap without.", "r²SCAN+rVV10 can choose the wrong magnetic order, or give one to a crystal that really has none."], "caution": "Some of these results are doubtful; see the notes after them.", "values": {"refractive_index_at_long_wavelengths": 2.24, "electronic_permittivity": 5.0, "refractive_index_at_589_nm": 2.46, "refractive_index_at_589_nm_by_polarisation": {"at 51° from c": 2.23, "at 33° from a": 2.49, "along b": 2.65}, "birefringence_at_long_wavelengths": 0.274, "birefringence_at_589_nm": 0.423, "abbe_number": null, "onset_of_direct_absorption_at_1_per_μm_eV": 2.0, "onset_above_band_gap_eV": 0.32, "onset_of_direct_absorption_at_10_per_μm_eV": 2.55, "direct_absorption_at_589_nm_per_μm": 3.1, "efficiency_of_an_ideal_solar_cell_0.5_μm_thick_by_direct_absorption_percent": 18.9}, "structure": {"cell": {"a": 7.863, "b": 4.355, "c": 8.136, "beta": 107.76}, "sites": [["Rb", "1a", 0, 0, 0], ["Rb", "1e", 0.5, 0.5, 0], ["K", "1f", 0, 0.5, 0.5], ["U", "1g", 0.5, 0, 0.5], ["Se", "2m", 0.2873, 0, 0.7001], ["Se", "2n", 0.2996, 0.5, 0.3056]], "relaxed_in": "r²SCAN+rVV10", "starting_structure": "a calculated one from the Alexandria database"}, "ground_state": {"method": "r²SCAN+rVV10", "program": "dft", "energy_above_hull_meV_per_atom": 25, "magnetic_order": "antiferromagnetic"}, "notes_on_the_results": {"notes": ["Every transition is moved up by 0.83 eV, which makes the least direct gap 1.79 eV, as in HSE06. The band gap in HSE06 is 1.68 eV, and without phonons nothing is absorbed between the two.", "The transition across r²SCAN+rVV10's least direct gap is weak: its Kane energy 2|p|²/m is 0.02 eV, as a mean over polarisations. That is summed over the 2 transitions within about 0.03 eV of the lowest. The first transition at that point whose mean Kane energy is 1 eV or more lies 2.71 eV higher.", "Some polarisation reaches 1 per μm at 1.92 eV, and at 2.40 eV all of them do, a spread of 0.48 eV. The first polarisation lies at 34° from c and the last at 52° from c, 86° apart. In between, the strongest absorption falls back to 1.5 per μm, at 2.30 eV.", "Up to 9 eV, the mean ε₂, smoothed by 0.1 eV, has peaks of 3.5 at 3.3 eV, 4.9 at 4.4 eV and 5.4 at 5.4 eV.", "Light of 589 nm lies above the direct gap, so the index there is the real part of a complex one, which we haven't tested and which can change fast with the wavelength. The mean index rises by 0.3650 from 656 to 486 nm, for an Abbe number of 4.0, which doesn't count, since the crystal absorbs at or near those wavelengths.", "Sunlight (AM1.5G) offers 23.1 mA/cm² above the band gap of 1.68 eV, of which a film 500 nm thick on a mirror, with no reflection at its front, absorbs 15.0 by direct transitions. With only the radiative loss of a perfect absorber with that gap, a film's efficiency would be 18.9%."]}, "run_times": {"this_property": ["HSE06 single point with band energies, 2 runs (16 atoms, 20 k-points, bands at 8 k-points, spin-polarised): 8.4 to 8.7 min each on 32 vCPUs (Intel Xeon).", "PBEsol+U single point, 2 runs (16 atoms, 6 k-points, spin-polarised): 22 to 53 s each on 4 vCPUs (Intel Xeon).", "PBEsol+U search for the lowest filling of the orbitals (16 atoms, 6 k-points, spin-polarised, light settings): 90 s on 4 vCPUs (Intel Xeon).", "r²SCAN+rVV10 single point with independent-particle optics, 2 runs (16 atoms, 72 k-points, spin-polarised): 87 s (1 k-point for the optics, 51 empty bands) and 23 min (116 empty bands, k·p interpolation between the k-points) on 16 vCPUs.", "Together these used 16 vCPU-hours."]}}